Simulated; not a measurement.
{"formula": "CuInS2", "space_group": "I-42d", "property": "relaxed structure and ground state", "method": {"name": "BEEF-vdW", "program": "VASP 6.6.1", "in_general": "The crystal is relaxed with density functional theory in VASP, a plane-wave PAW code, using BEEF-vdW, a nonlocal van der Waals functional that was trained on molecules, solids and surfaces, with spin. DFT starts from a learned potential's guess (PET-MAD or PET-OMat) where that lies near the starting structure, and from the starting structure too where the guess goes far. A few collinear magnetic orders are tried wherever a moment survives, and the relaxation keeps the starting symmetry unless such an order lowers it. All this is at 0 K, for perfectly ordered crystals, without zero-point energy, spin–orbit coupling or a Hubbard U. VASP gives the energies, forces and stresses, and our own optimiser moves the atoms and the cell, with the stress corrected for the finite cutoff."}, "values": {"volume_Å3_per_atom": 22.34, "density_g_per_cm3": 4.51, "formation_energy_eV_per_atom": -0.497, "band_gap_eV": 0.0, "magnetic_order": "none"}, "structure": {"cell": {"a": 5.62, "c": 11.319}, "sites": [["Cu", "4a", 0, 0, 0], ["In", "4b", 0, 0, 0.5], ["S", "8d", 0.2238, 0.25, 0.125]], "relaxed_in": "BEEF-vdW", "starting_structure": "a measured one from the Crystallography Open Database", "before_relaxation": {"space_group": "I-42d", "cell": {"a": 5.523, "c": 11.12}, "sites": [["Cu", "4a", 0, 0, 0], ["In", "4b", 0, 0, 0.5], ["S", "8d", 0.214, 0.25, 0.125]]}}, "measured": ["Measured at an unlisted temperature: a = 5.523 Å and c = 11.120 Å (Brandt et al., Solid State Communications, 1973; COD 9009929). The relaxed volume is 5.4% larger. In the measured cell, the relaxed fractional coordinates put every atom within 0.06 Å of its measured place."], "notes_on_the_results": {"notes": ["Relaxed CuInS₂: space group I-42d, 8 atoms in the primitive cell, 22.34 Å³ per atom, 4.51 g/cm³", "Neighbours: Cu has 4 S at 2.36 Å [CuS₄ tetrahedron]. In has 4 S at 2.53 Å [InS₄ tetrahedron]. S has 2 Cu at 2.36 Å and 2 In at 2.53 Å. The shortest Cu–In distance is 3.97 Å, Cu–Cu 3.99 Å and In–In 3.99 Å.", "Formation energy: −0.497 eV per atom, from fcc Cu (space group Fm-3m), tetragonal In (space group I4/mmm) and orthorhombic S₈ (space group Fddd).", "Magnetism: no moments. No lower state came from starting with parallel spins.", "Band gap (BEEF-vdW): none, or under 0.05 eV, as the valence and conduction bands touch or nearly do. They are at most 0.01 eV apart, and the search goes no further. The density of states at the Fermi level, averaged over about 0.1 eV, is under 0.02 per eV per atom."]}, "run_times": {"this_calculation": ["VASP, BEEF-vdW single point, 4 runs (8 atoms): from 38 s (32 k-points, spin-polarised, light settings) to 68 s (147 k-points, spin-polarised, light settings) on 16 vCPUs, summing to 3.2 min.", "The learned potential PET-OMat, finite-difference Hessian to precondition DFT's relaxation (8 atoms): 10 s on 4 vCPUs (AMD EPYC).", "VASP, BEEF-vdW relaxation (8 atoms, 147 k-points, 3 steps): 2.3 min on 16 vCPUs (AMD EPYC).", "VASP, BEEF-vdW single point with band energies (8 atoms, 245 k-points, bands at 278 k-points): 4.9 min on 16 vCPUs (AMD EPYC).", "Together these used 2.8 vCPU-hours."]}}